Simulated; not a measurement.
{"formula": "CoSn2F6·6H2O", "space_group": "P-1", "property": "orbital make-up of the electronic states", "method": {"name": "r²SCAN+U+rVV10 (U = 2.3 eV on Co), with Löwdin's projections of the states", "program": "our DFT code", "known_error": "In our tests on eleven compounds of Cr to Ni, VASP's U, which acts on other orbitals than our DFT code's, gave the d states 1 to 9 points more of the valence edge, in one made the lowest empty state another band's, and moved the d states' centre up by up to 0.4 eV and the anion's p down by up to 0.6 in the five where those were compared, while another choice of orbitals often changes a share by 10 to 60% of itself."}, "notes": ["Our DFT code projects the states on free atoms' orbitals, made orthogonal by Löwdin's method, and our own script averages over energy, so counts and shares are approximate.", "A shell's centre is the mean energy of the middle 80% of its filled states, over all its element's atoms, and its marks are the means around their 10% and 90% points. Its count includes its share of the bonds, so a formally empty shell has one too.", "What a shell has below the lowest energy that is counted, as in the 2s bands of N, O and F, is left out, so its count can be short.", "Energies are from the valence-band top, and states are counted down to −12 eV, or −17 for Sn 5s. A shell may have gaps between its marks, so its centre is a mean and needn't be a level. Weight in a distant band can pull a mark far out, and the centre too.", "The U lowers the filled states of the shell that it acts on and raises the empty ones, so these figures depend on its size.", "The shares of the highest filled and the lowest empty state are means over any states that are degenerate with them. Those within 0.3 eV can differ, since a flatter band nearby can outweigh that state.", "The rest of the states lies in shells that aren't named, such as most elements' outer s, or in no orbital, as between the atoms. Most metals' empty p shells aren't projected on, so their neighbours' counts and shares take in part of that weight.", "These states are calculated without spin–orbit coupling, which would split Sn 5p.", "The remaining notes are on the crystal's structure and ground state.", "In our tests on oxides, the gap in r²SCAN with a U missed measured ones by 0.5 eV on average, and was about as often too wide as too narrow.", "r²SCAN+U+rVV10 can choose the wrong magnetic order, or give one to a crystal that really has none."], "caution": "The crystal's structure or ground state is in some doubt; see the notes after the results.", "values": {"filled_shells": {"Co 3d": {"electrons_per_atom": 7.2, "centre_eV": -1.95, "lower_mark_eV": -5.1, "upper_mark_eV": -0.1}, "Sn 5s": {"electrons_per_atom": 1.7, "centre_eV": -3.05, "lower_mark_eV": -7.1, "upper_mark_eV": -0.3}, "Sn 5p": {"electrons_per_atom": 0.9, "centre_eV": -3.01, "lower_mark_eV": -5.1, "upper_mark_eV": -0.5}, "O 2p": {"electrons_per_atom": 5.1, "centre_eV": -4.64, "lower_mark_eV": -8.1, "upper_mark_eV": -1.9}, "H 1s": {"electrons_per_atom": 0.3, "centre_eV": -7.67, "lower_mark_eV": -8.3, "upper_mark_eV": -5.0}, "F 2p": {"electrons_per_atom": 5.6, "centre_eV": -3.82, "lower_mark_eV": -6.1, "upper_mark_eV": -2.8}}, "shares_within_0.3_eV_of_the_valence_band_top_percent": {"Co 3d": 65, "O 2p": 13, "Sn 5s": 11, "F 2p": 5, "Sn 5p": 3, "H 1s": 1, "the rest": 1}, "shares_within_0.3_eV_of_the_conduction_band_bottom_percent": {"Co 3d": 96, "O 2p": 2, "Sn 5p": 1, "the rest": 1}, "shares_of_the_highest_filled_state_percent": {"Co 3d": 71, "O 2p": 13, "Sn 5s": 9, "F 2p": 4, "Sn 5p": 2, "the rest": 1}, "shares_of_the_lowest_empty_state_percent": {"Co 3d": 95, "O 2p": 2, "Sn 5p": 1, "H 1s": 1, "the rest": 1}, "other_spins_edge_below_the_valence_band_top_eV": 0.16, "other_spins_edge_above_the_conduction_band_bottom_eV": 0.59, "top_and_bottom_have_opposite_spins": false}, "structure": {"cell": {"a": 6.546, "b": 6.963, "c": 6.879, "alpha": 77.11, "beta": 69.8, "gamma": 80.04}, "sites": [["Co", "1a", 0, 0, 0], ["Sn", "2i", 0.3455, 0.3783, 0.3271], ["O", "2i", 0.1724, 0.2444, 0.8397], ["O", "2i", 0.2026, 0.8304, 0.7645], ["O", "2i", 0.2122, 0.8882, 0.1685], ["H", "2i", 0.0824, 0.367, 0.8054], ["H", "2i", 0.1158, 0.7427, 0.7387], ["H", "2i", 0.2468, 0.9275, 0.633], ["H", "2i", 0.2665, 0.2775, 0.9091], ["H", "2i", 0.2476, 0.9657, 0.2535], ["H", "2i", 0.3498, 0.8209, 0.0883], ["F", "2i", 0.0346, 0.4188, 0.292], ["F", "2i", 0.3015, 0.0806, 0.4096], ["F", "2i", 0.4346, 0.3174, 0.023]], "relaxed_in": "r²SCAN+U+rVV10 (U = 2.3 eV on Co)", "starting_structure": "a measured one from the Crystallography Open Database"}, "ground_state": {"method": "r²SCAN+U+rVV10", "program": "our DFT code", "energy_above_hull_meV_per_atom": 0, "magnetic_order": "ferromagnetic", "kind_of_order_is_decided_in_this_method": false}, "notes_on_the_results": {"notes": ["The remaining notes are on the crystal's structure and ground state.", "Its volume ends 8% smaller than in the measured structure from which it began. The calculation leaves out thermal and zero-point expansion.", "The magnetic order is undecided, since the lowest states are too close to rank with confidence.", "The electrons with a U may settle in several states, and this is the lowest that a search found in this cell."]}, "run_times": {"this_property": ["Our DFT code, r²SCAN+U+rVV10 single point with density of states (27 atoms, 4×4×4 k-mesh, 648-point k-mesh for the density of states, spin-polarised): 2.4 min on 16 vCPUs (Intel Xeon)."]}}